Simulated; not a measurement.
{"formula": "CdS", "space_group": "P6_3mc", "property": "point defect", "of": {"defect": "F on S's site", "site": ["S", "2b", "1/3", "2/3", 0.4382]}, "method": {"name": "DD-RSH-CAM supercell at one k-point, with the atoms held where r²SCAN+rVV10 left them after a search in PBEsol, and corrected for its size", "program": "VASP 6.6.1, with our DFT code for the band gap and the permittivities, and pydefect 0.10.1 for the correction", "known_error": "Seventeen donors' levels were 0.19 eV from measured ones on average, but the six deeper than 0.1 eV were 0.4 off and the worst 1.7."}, "notes": ["Charges from +1 to −1 were calculated, in a supercell of 56 atoms whose images lie 11.0 Å apart. There, at one mean-value k-point, away from Γ, VASP relaxed 14 defect structures with PBEsol, and then, with r²SCAN+rVV10, the best at each charge that the defect held. A relaxation stops, often at its first step in the second functional, once it is predicted to gain under 4 meV more in the first or 8 meV in the second, and that gain is counted. One that runs out of steps may have up to 50 meV left. The size correction (after Kumagai and Oba) uses a static permittivity of 8.7 to 9.0 by axis. Of two sites it is on the one that is lowest at a charge of +1, by 0.04 eV in PBEsol. Its other charges were started only there, and on another site its levels may differ.", "VASP then ran DD-RSH-CAM on four of the defect's structures and on the perfect cell, with the atoms held. Those are the states that were stable in r²SCAN or might become so, and the hybrid hasn't tested any other charge. The valence-band top is the perfect cell's highest level, moved by r²SCAN's step from its k-point to the true top, and the gap of 2.8 eV is DD-RSH-CAM's by our DFT code. DD-RSH-CAM's share of exact exchange falls from 100% at short range to 18% at long range, which is the inverse of the crystal's electronic permittivity, and is half way between at 0.4 Å.", "Only the nearest neighbours are listed, so longer bonds may be left out.", "The remaining notes are on the crystal's structure and ground state.", "A crystal with this formula and space group has been made, but this one began from another, predicted structure, and needn't have the same arrangement of atoms.", "The gap in r²SCAN+rVV10 is typically 20 to 30% too narrow, by our tests."], "caution": "Some of these results are doubtful; see the notes after them.", "values": {"host_band_gap_eV": 2.77, "stable_charges": [1, -1], "further_charges_may_be_stable": true, "transition_levels": [{"charges": "+1/-1", "above_valence_band_eV": 2.71, "below_conduction_band_eV": 0.07}]}, "structure": {"cell": {"a": 4.141, "c": 13.489}, "sites": [["Cd", "2a", 0, 0, 0], ["Cd", "2b", "1/3", "2/3", 0.2502], ["S", "2a", 0, 0, 0.188], ["S", "2b", "1/3", "2/3", 0.4382]], "relaxed_in": "r²SCAN+rVV10", "starting_structure": "a calculated one from the Alexandria database"}, "ground_state": {"method": "r²SCAN+rVV10", "program": "our DFT code", "energy_above_hull_meV_per_atom": 0, "magnetic_order": "none"}, "notes_on_the_results": {"notes": ["As the Fermi level rises through the gap, the defect's charge goes from +1 to −1. (+1/−1) lies 2.71 eV above the valence-band top and 0.07 eV below the conduction-band bottom. It takes more than one electron at once, but there the charge 0 lies 0.04 eV higher by a hydrogen-like estimate, so near that a negative U isn't shown.", "Counting from the valence-band top, the study from r²SCAN+rVV10's energies, in HSE06's gap of 2.2 eV, has (+1/−1) at 2.01 eV. That puts (+1/−1) 0.17 eV below HSE06's conduction-band bottom.", "At a charge of +1, it has 3 Cd at 2.34 to 2.38 Å, where S had 4 Cd at 2.53 Å (of which 1 Cd is now 3.44 Å away), and lies 0.4 Å off the site. At a charge of −1, it has 3 Cd at 2.21 to 2.47 Å, where S had 4 Cd at 2.53 Å (of which 1 Cd is now 3.26 Å away), and lies 1.4 Å off the site, and 2 Cd atoms have moved 0.7 to 0.8 Å towards the defect's site.", "The level (+1/−1) lies so near the conduction-band bottom that the charge −1 may not be stable."]}, "run_times": {"this_property": ["Our DFT code, r²SCAN DFPT permittivity and Born charges with their ground state (8 atoms, 98 k-points, 300-point k-mesh for the density and further k-points of its own for the field's response): 57 s on 4 vCPUs (AMD EPYC).", "Our DFT code, RPA@r²SCAN dielectric matrix at one q-point with its ground state (8 atoms, 4 k-points, 836 empty bands, 150 eV screening cutoff): 11 s on 16 vCPUs (AMD EPYC).", "Our DFT code, DD-RSH-CAM single point (8 atoms, 72 k-points): 35 s on 16 vCPUs (AMD EPYC).", "Our DFT code, r²SCAN single point, 2 runs (8 atoms): 5 s (72 k-points) and 13 s (243 k-points) on 4 vCPUs (AMD EPYC).", "Our DFT code, r²SCAN single point with band energies, 3 runs (8 atoms): from 8 s (72 k-points, bands at 46 k-points) to 10 s (147 k-points, bands at 4 k-points) on 4 vCPUs (AMD EPYC), summing to 27 s.", "Our DFT code, HSE06 single point (8 atoms, 72 k-points): 27 s on 16 vCPUs (AMD EPYC).", "Our DFT code, r²SCAN DFPT Γ-point phonons, permittivity and Born charges with their ground state (8 atoms, 98 k-points, 300-point k-mesh for the density and further k-points of its own for the field's response): 65 s on 16 vCPUs (AMD EPYC).", "pydefect, finite-size charge corrections, 17 runs: 2 to 4 s each on 4 vCPUs, summing to 42 s.", "Its runs, timed or not, include those on the perfect crystal, and the semilocal search for the defect's structures."]}}